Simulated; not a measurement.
{"film": "amorphous In–Ga–Zn oxide (In:Ga:Zn = 4:2:3)", "defect": "an oxygen vacancy", "method": "Plane-wave PAW DFT in VASP 6.6.1, with the potentials In_d, Ga_d_GW, Zn, O and H, at 450 eV, in a periodic amorphous cell of about 72 metal atoms, made self-consistent at the one k-point (¼, ¼, ¼). Each run begins with a rough one in PBEsol, which in a charged cell gives a BRMIX warning, as it starts from neutral atoms. Every run is a single point at a structure that r²SCAN relaxed in our DFT code, in a cell that a learned potential had quenched. A defect's structure is a minimum from a search about one site. It needn't be the lowest there, nor its charge the stable one. The cell has one defect for about 100 O, and a uniform background cancels any charge. Its O are matched to the perfect film's by the least movement, which also names any vacant site, and a distance from the defect is from the nearest of that site and its H. r²SCAN and LAK are meta-GGAs, and HSE06 is a screened hybrid. A quadrupole coupling, as NMR sees it, is C_Q = eQV_zz/h, where V_zz is the largest principal value in size of the electric field gradient at the nucleus, with the atoms at rest and no spin. η is that tensor's asymmetry, from 0 to 1, and near 1 the sign of C_Q means little. Q is 2.85783 for ²H, −25.58 for ¹⁷O, 772 for ¹¹⁵In, 107 for ⁷¹Ga and 122 for ⁶⁷Zn, in mb (Pyykkö, Mol. Phys. 116, 1328, 2018), the last good to 8%. The cores are frozen, so their polarisation is left out. The atoms described are any H, any hydroxyl's O, the nearest metal to any H on metal and, where electrons are trapped, the nearby metal or pair of metals whose spheres gain most s electrons in r²SCAN. Beside an H, those must also match the metals that hold the electrons in our DFT code. If that leaves no O or no metal, the most changed one is added, which is that within 4 Å whose 1s level the defect moves most, up or down. In, Ga and Zn count as bonded to O within 2.65, 2.35 and 2.5 Å, and to H within 2.45, 2.2 and 2.25, and H to O within 1.3.", "film's_making": "The film is modelled by 6 cubic, periodic and stoichiometric cells of 168 atoms, with no surface and no hydrogen of their own. A learned potential cooled each from a melt, at 10 K/ps from 1,900 to 700 K, at no pressure. 2 more of this film's cells were dropped for beginning to crystallise. r²SCAN relaxed the cells to zero pressure, though a cube keeps a shear stress of about 1 GPa, and aged them: it put a vacancy (neutral, and +2) or a proton at each O, or a hydride beside each metal atom, relaxed, undid that and relaxed again, and kept any form that was over 0.04 eV lower with no O–O or metal–metal bond. A wider search can still find lower ones. A sputtered or ALD film isn't made so, and its structure may differ.", "known_errors": "Against PySCF's r²SCAN with all electrons in 11 small molecules, the gradients at In, Ga and Zn were on average 10 to 12% too small with the usual potentials, and 2 to 4% with semicore ones, which free the next s and p shells. With either they were about 4% too small at O, and 3% too large at H. In four cells of amorphous InGaZnO₄, semicore potentials raised In's by 10%, Ga's by 9% and Zn's by 4%. No value here is corrected for that. In five defects' cells with the usual potentials, a cutoff of 600 eV or four k-points moved an element's in r²SCAN by under 1% on average. No larger cell was tried, and no second code has repeated a film.", "lab_check": "Against seven measured couplings of Zn, Ga and O in crystalline oxides and hydroxides, r²SCAN's median miss was 20%, which misses our bar of 15%, LAK's 20% and HSE06's 18%. r²SCAN's were 20 to 26% too small at three Ga, 43% at the one Zn, and up to 17% too large at three O. With semicore potentials, which we tried afterwards, its median miss was 18%. We found none at In or H, or in a film.", "series": "Quadrupole couplings: oxygen vacancies in amorphous In–Ga–Zn oxide (In:Ga:Zn = 4:2:3)", "cell": {"name": "cell 2, site 107", "atoms_with_no_defect": "In32 Ga16 Zn24 O96", "side_Å": 12.93, "film's_density_g/cm³": 6.04}, "charge": "+2", "metals_about_the_vacant_site_in_the_perfect_film": "InGaZn2", "atoms_within_4_Å_of_the_defect_or_described_below,_by_their_numbers_in_this_cell,_xyz_in_Å": "the vacant site: 0.00 0.00 0.00; Zn 51: 0.99 0.76 -1.91; Zn 71: 1.89 -1.33 0.35; O 127: 0.65 -1.59 2.09; O 118: 2.42 -0.31 -1.24; Ga 40: -0.75 -0.62 2.73; O 103: -0.31 1.13 2.87; O 125: -2.34 -0.98 1.86; O 101: 0.76 2.60 -1.63; Ga 42: 0.49 2.53 1.96; O 110: 2.13 2.05 1.38; O 99: 0.35 -0.31 -3.28; O 75: 1.50 -2.99 -0.59; O 163: -1.85 -2.84 -1.04; O 114: -0.44 3.51 0.72; In 0: 0.00 -3.16 -1.97; In 18: -3.27 -1.83 0.09; O 122: 3.41 -0.89 1.45; In 17: -1.18 3.40 -1.38; Zn 63: 2.45 2.99 -0.32; O 117: -2.72 -0.85 -2.72; O 109: -2.01 2.05 -2.75", "about_this_form": ["The film doesn't go back once this defect is undone, so its changes include a lasting rearrangement."], "nuclei": [{"nucleus": "¹⁷O of atom 103", "is": "the most changed O within 4 Å", "neighbours_(and_how_many_O_each_metal_has)": "Ga at 1.81 Å (4 O), Ga at 1.85 Å (4 O), Zn at 2.13 Å (4 O), In at 2.35 Å (6 O)", "from_the_defect_Å": 3.1, "in_the_perfect_film": "Ga at 1.80 Å (4 O), Ga at 1.83 Å (4 O), In at 2.17 Å (6 O)", "moved_from_there_Å": 0.26, "in_the_perfect_film_in_r²SCAN": {"C_Q_MHz": 5.01, "η": 0.45}, "C_Q_MHz": {"r²SCAN": -3.38, "LAK": -3.12, "HSE06": -3.56}, "η": {"r²SCAN": 0.17, "LAK": 0.2, "HSE06": 0.14}}, {"nucleus": "⁶⁷Zn of atom 51", "is": "the most changed metal within 4 Å", "neighbours": "O at 1.85, 1.87 and 1.91 Å; nearest metal In at 3.01 Å", "from_the_defect_Å": 2.28, "in_the_perfect_film": "O at 1.87, 1.97, 2.03 and 2.05 Å; nearest metal Zn at 2.76 Å", "moved_from_there_Å": 0.29, "in_the_perfect_film_in_r²SCAN": {"C_Q_MHz": 21.9, "η": 0.67}, "C_Q_MHz": {"r²SCAN": 59.6, "LAK": 60.5, "HSE06": 60.0}, "η": {"r²SCAN": 0.21, "LAK": 0.2, "HSE06": 0.23}}], "other_atoms_within_4_Å": {"columns": "the atom (and its neighbours), its distance from the defect in Å, C_Q in MHz in the perfect film in r²SCAN, the same here in r²SCAN, LAK and HSE06, and η here in r²SCAN", "rows": ["Zn 71 (4 O, was 5 O) 2.34 -16.7 33.5 34.1 33.6 0.47", "O 127 (Ga2Zn2) 2.70 2.21 3.91 3.65 4.10 0.23", "O 118 (GaZn2, was InGaZn2) 2.74 3.60 4.86 4.57 5.05 0.88", "Ga 40 (4 O) 2.90 16.8 11.9 11.9 12.2 0.22", "O 125 (In2GaZn) 3.15 -3.45 -3.33 -3.06 -3.51 0.52", "O 101 (In2Zn2) 3.17 2.09 2.72 2.62 2.82 0.54", "Ga 42 (4 O) 3.24 6.3 23.3 23.3 24.4 0.52", "O 110 (GaZn2, was GaZn3) 3.26 3.32 5.16 4.73 5.39 0.64", "O 99 (InGaZn) 3.31 5.39 5.51 5.20 5.69 0.35", "O 75 (In3Zn) 3.40 2.67 2.56 2.43 2.61 0.90", "O 163 (In2Ga) 3.55 6.14 5.87 5.48 6.10 0.69", "O 114 (In2GaZn) 3.61 -2.58 3.08 3.03 3.19 0.80", "In 0 (5 O) 3.72 -172 332 329 351 0.66", "In 18 (5 O) 3.75 259 144 142 154 0.98", "O 122 (Zn4) 3.81 -1.76 1.39 1.36 1.41 0.34", "In 17 (5 O) 3.86 215 249 244 261 0.39", "Zn 63 (5 O) 3.88 6.3 7.1 7.2 7.3 0.87", "O 117 (InGa2, was In2Ga) 3.94 4.75 4.33 4.00 4.53 0.14", "O 109 (In3) 3.98 6.24 5.91 5.46 6.19 0.16"]}, "run_times": ["r²SCAN ground state, with core levels and field gradients, in VASP, 2 runs (167 to 168 atoms): 508 to 622 s each on 16 vCPUs (AMD EPYC, Intel Xeon).", "LAK ground state, with core levels and field gradients, in VASP (167 atoms): 885 s on 16 vCPUs (Intel Xeon).", "HSE06 ground state, with core levels and field gradients, in VASP (167 atoms): 2,620 s on 16 vCPUs (Intel Xeon)."]}